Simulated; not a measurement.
{"formula": "RbHoS2", "space_group": "R-3m", "property": "lattice thermal conductivity", "of": {"temperature_K": 600}, "method": {"name": "the phonons' Boltzmann equation with three-phonon, four-phonon and isotope scattering, and wave-like tunnelling between branches, on forces from r²SCAN+rVV10", "program": "Our DFT code, phono3py 4.13 and FourPhonon 1.3, with our own scripts for the force constants", "known_error": "In our test of r²SCAN near 300 K on 44 crystals that are bonded in three dimensions, it lay typically 13% above single crystals' measured values and 50% above polycrystals', and one in ten was off by a factor of 2."}, "notes": ["The conductivity is a mean over directions, for the perfect lattice as it is at 0 K, whether or not that survives to this temperature.", "The force constants were fitted to the forces in 108 randomly displaced supercells, with Born charges found by perturbation theory in our DFT code with r²SCAN.", "The strongest bonds set the cubic forces' share, which says little of a loosely held atom.", "The carriers' medians are weighted by the heat that each mode carries, and that of the free path needn't be the product of the other two. These medians follow whichever modes still carry the heat, so more scattering can raise them.", "Branches are counted from the lowest at each wavevector.", "The phonons' mesh has 3,969 wavevectors, and a listed mode's share of the heat is that of all its equivalent wavevectors together. The modes nearest Γ also stand for the longer waves that the mesh misses, so their shares, and those of the lowest frequencies, depend on the mesh. The four-phonon rates are sampled at random, so the lifetime and share of a mode that is scattered mostly that way can be far off.", "Tunnelling between branches is in the conductivity, and is left out of the shares of the heat and of the medians.", "The 4f levels of Ho, which scatter phonons and hold heat in a real crystal, are left out.", "Wavevectors q are in the reciprocal axes of the conventional cell.", "Our tests of these vibrations against measurement had no crystal with a partly filled 4f shell in the core.", "The remaining notes are on the crystal's structure and ground state.", "Ho is calculated as trivalent, with its 4f electrons held in the core, so their moment and levels are left out. Its PAW file is pslibrary's, regenerated with an added f projector that was set by agreement with VASP.", "The gap in r²SCAN+rVV10 is usually too narrow, but the 4f levels that are left out, above all Pr's and Tb's, can really lie inside a wide gap, and make the real one narrower still."], "structure": {"cell": {"a": 4.016, "c": 22.819}, "sites": [["Rb", "3a", 0, 0, 0], ["Ho", "3b", 0, 0, 0.5], ["S", "6c", 0, 0, 0.231]], "relaxed_in": "r²SCAN+rVV10", "starting_structure": "a measured one from the Crystallography Open Database"}, "values": {"conductivity_W_per_m_K": 2.2, "conductivity_by_axis_W_per_m_K": {"a": 2.5, "b": 2.5, "c": 1.5}, "isotopically_pure_conductivity_W_per_m_K": 2.2, "conductivity_in_100_nm_grains_W_per_m_K": 1.8, "conductivity_by_axis_within_one_100_nm_grain_W_per_m_K": {"a": 2.1, "b": 2.1, "c": 1.1}, "frequency_below_which_heat_is_carried_in_100_nm_grains_cm-1": {"50%": 61, "90%": 116}, "percent_of_heat_by_the_lowest_three_branches_in_100_nm_grains": 72, "lattice_thermal_diffusivity_mm2_per_s": 1.4, "isochoric_heat_capacity_MJ_per_m3_K": 1.54, "heat_carriers": {"median_free_path_nm": 13, "median_speed_km_per_s": 2.0, "median_lifetime_ps": 6.1, "percent_of_heat_capacity_that_carries_half_the_heat": 3.1}, "frequency_below_which_heat_is_carried_cm-1": {"50%": 56, "90%": 107}, "percent_of_heat_by_frequency_cm-1": {"0 to 20": 8, "20 to 40": 21, "40 to 60": 26, "60 to 80": 20, "80 to 100": 11, "100 to 120": 6, "120 to 140": 2, "140 to 160": 0, "160 to 180": 0, "180 to 200": 0, "over 200": 5}, "percent_of_heat_by_branch": {"1": 29, "2": 24, "3": 23, "4": 4, "5": 12, "6": 3, "7 to 12": 5}, "modes_that_carry_the_most_heat": [{"branch": 3, "at": "q = (1/21, 0, 0)", "equivalent_wavevectors": 6, "frequency_cm-1": 21, "speed_km_per_s": 4.6, "lifetime_ps": 26, "percent_of_heat": 2.8}, {"branch": 1, "at": "q = (0, 1/21, 1/3)", "equivalent_wavevectors": 6, "frequency_cm-1": 17, "speed_km_per_s": 2.6, "lifetime_ps": 63, "percent_of_heat": 2.1}, {"branch": 3, "at": "q = (0, 0, 1/3)", "equivalent_wavevectors": 2, "frequency_cm-1": 21, "speed_km_per_s": 4.2, "lifetime_ps": 50, "percent_of_heat": 1.8}, {"branch": 2, "at": "q = (1/21, 0, 1/3)", "equivalent_wavevectors": 6, "frequency_cm-1": 17, "speed_km_per_s": 2.6, "lifetime_ps": 56, "percent_of_heat": 1.8}, {"branch": 2, "at": "q = (1/21, 0, 0)", "equivalent_wavevectors": 6, "frequency_cm-1": 12, "speed_km_per_s": 2.8, "lifetime_ps": 37, "percent_of_heat": 1.4}, {"branch": 3, "at": "q = (0, 1/21, 1/3)", "equivalent_wavevectors": 6, "frequency_cm-1": 27, "speed_km_per_s": 4.0, "lifetime_ps": 17, "percent_of_heat": 1.3}, {"branch": 3, "at": "q = (1/21, 1/21, 0)", "equivalent_wavevectors": 6, "frequency_cm-1": 35, "speed_km_per_s": 4.3, "lifetime_ps": 17, "percent_of_heat": 1.2}, {"branch": 1, "at": "q = (1/21, 0, 1/3)", "equivalent_wavevectors": 6, "frequency_cm-1": 14, "speed_km_per_s": 2.1, "lifetime_ps": 47, "percent_of_heat": 1.0}], "heat_capacity_weighted_anharmonic_linewidth_percent_of_frequency": 3.7, "cubic_forces_at_classical_thermal_displacements_percent_of_harmonic": 28, "four_phonon_percent_of_heat_carrying_phonons_scattering": 18, "tunnelling_percent_of_conductivity": 5}, "ground_state": {"method": "r²SCAN+rVV10", "program": "our DFT code", "energy_above_hull_meV_per_atom": 0, "magnetic_order_without_4f_moments": "none"}, "notes_on_the_results": {"notes": ["The conductivity would be 29% higher without four-phonon scattering, and 4% lower in the relaxation-time approximation.", "Our own correction for the longest sound waves, which phono3py's mesh samples poorly, gives 6% of the conductivity.", "The grains' walls are taken to scatter every phonon. The conductivity in grains includes 0.11 W/(m K) of tunnelling, which was calculated again with the walls' scattering added to the modes' widths. The values by axis within one grain include tunnelling.", "Tunnelling isn't calculated again for the mean values without four-phonon scattering and with one isotope of each element, but is held at 0.11 W/(m K).", "By the fitted force constants, the lowest optical mode at Γ is 75 cm⁻¹, moving the atoms mostly perpendicular to c, with 70% of its kinetic energy on Rb and 28% on Ho; and the lowest mode of the waves that double the cell, at q = (0, 0, 3/2), is 41 cm⁻¹, moving the atoms mostly perpendicular to c, with 80% of its kinetic energy on Ho and 20% on S. A mode can be low because its atoms are heavy, so these shares needn't show which atom is held most loosely.", "A separate calculation of its harmonic spectrum, by frozen waves, found no imaginary mode at its own wavevectors."]}, "run_times": {"this_property": ["Drawing of randomly displaced supercells: 1 s on 4 vCPUs (Intel Xeon).", "Our DFT code, r²SCAN+rVV10 single point, 42 runs: from 7 s (24 atoms, 18 k-points) to 21 s (32 atoms, 24 k-points) on 16 vCPUs (AMD EPYC), summing to 8.4 min.", "Our DFT code, r²SCAN+rVV10 single point, 70 runs: from 9 s (16 atoms, 2×2×2 k-mesh) to 26 s (28 atoms, 8 k-points) on 4 vCPUs (AMD EPYC), summing to 21 min.", "Our DFT code, r²SCAN DFPT permittivity and Born charges with their ground state (4 atoms, 100 k-points, 240-point k-mesh for the field's response in a reduced basis, 1,400-point k-mesh for the sum of the electric susceptibility): 2.2 min on 4 vCPUs (AMD EPYC).", "phono3py and FourPhonon, phonon Boltzmann transport with three-phonon scattering and randomly sampled four-phonon processes, after a fit of force constants to given forces (4 atoms, 3,969 three-phonon q-points): 3.0 min on 16 vCPUs (AMD EPYC).", "Together these used 4.6 vCPU-hours."]}}